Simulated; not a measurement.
{"formula": "LaOF", "space_group": "P4/nmm", "property": "relaxed structure and formation energy", "method": {"name": "r²SCAN", "program": "dft", "known_error": "On oxides and halides in our tests, it missed measured formation enthalpies by 0.07 eV per atom and volumes by 1% on average. Its competing phases and elements may have used one too. Put on one zero, their energies agreed within 0.13 meV per atom in nine of ten, but about one magnetic run in fifty ended in another state."}, "notes": ["A learned potential took the relaxation's first steps, and DFT finished it. No distortion of lower symmetry was looked for, except any that an order of spins or orbitals brings, so the crystal may be unstable against one.", "The hull is built from a list of measured and predicted phases of these elements, in the same method. Most of those were relaxed by a learned potential and then loosely by DFT, which in a few left the potential's cell as it was.", "The formation energy is relative to double hcp La, O₂ molecules and F₂ molecules.", "The gap in r²SCAN is typically 20 to 30% too narrow, by our tests."], "caution": "Some of these results are doubtful; see the notes after them.", "values": {"formation_energy_eV_per_atom": -4.158, "energy_above_hull_meV_per_atom": 0, "cohesive_energy_eV_per_atom": 6.71, "band_gap_eV": 5.05, "gap_is_direct": false, "least_direct_gap_eV": 5.13, "density_g_per_cm3": 5.97, "volume_Å3_per_atom": 16.14, "magnetic_order": "none", "dimensions_of_bonding": 3, "is_polar": false, "nearest_neighbours_Å": {"La–O": 2.39, "La–F": 2.63}, "neighbours": {"La": "4 O at 2.39 Å and 4 F at 2.63 Å [LaO₄F₄ cube]", "O": "4 La at 2.39 Å", "F": "4 La at 2.63 Å"}, "shortest_distances_of_other_pairs_Å": {"La–La": 3.82}, "lowest_mixture_of_other_formulas": [{"formula": "La5O4F7", "space_group": "C2", "share_of_atoms": 0.762, "formation_energy_eV_per_atom": -4.23, "structure_is_by_analogy": true}, {"formula": "La2O3", "space_group": "P-3m1", "share_of_atoms": 0.238, "formation_energy_eV_per_atom": -3.683, "structure_is_from": "the Materials Project"}], "energy_above_that_mixture_meV_per_atom": -58}, "measured": ["Measured on LaOF (phase not stated): density 6.02 g/cm³.", "Measured on LaOF (R-3m): formation enthalpy -1211 kJ/mol, or -4.184 eV/atom (powder, 298 K, oxide melt drop solution calorimetry).", "Measured on LaOF (R-3m): formation enthalpy -1211 kJ/mol (powder, 298 K, oxide melt drop solution calorimetry).", "Measured: volume 16.32 Å³/atom (diffraction)."], "structure": {"origin_choice": 2, "cell": {"a": 4.076, "c": 5.827}, "sites": [["La", "2c", 0.25, 0.25, 0.2156], ["O", "2a", 0.75, 0.25, 0], ["F", "2b", 0.75, 0.25, 0.5]], "relaxed_in": "r²SCAN", "before_relaxation": {"source": "a calculated one from the Materials Project", "space_group": "P4/nmm", "origin_choice": 2, "cell": {"a": 4.069, "c": 5.814}, "sites": [["La", "2c", 0.25, 0.25, 0.2157], ["O", "2a", 0.75, 0.25, 0], ["F", "2b", 0.75, 0.25, 0.5]]}}, "notes_on_the_results": {"notes": ["Through its 4 O and 4 F, La shares edges with 12 La.", "Another structure of this formula, one from the Materials Project in space group R-3m, is level with the crystal, and has nearly the same volume.", "The relaxed crystal is itself among the listed phases, one from the Materials Project, and the Materials Project or the COD lists a sample in its space group.", "No moments survive from a start with parallel spins.", "The band gap is indirect, from a point near k = (0.27, 0.27, 0.48) to a point near k = (0.43, 0.43, 0.5). The least direct gap lies at a point near k = (0.35, 0.35, 0.5). Here k is in the reciprocal axes of the conventional cell."]}, "run_times": {"relaxation_and_ground_state": ["r²SCAN single point, 2 runs (6 atoms): 7 s (96 k-points, spin-polarised) and 13 s (392 k-points) on 4 vCPUs.", "r²SCAN relaxation (6 atoms, 96 k-points, 5 steps): 5 s on 4 vCPUs (AMD EPYC 9R45).", "r²SCAN single point with band energies, 3 runs (6 atoms, 96 k-points): from 4 s (bands at 29 k-points) to 11 s (bands at 80 k-points) on 4 vCPUs, summing to 19 s.", "Together these used 2.9 vCPU-minutes."]}}